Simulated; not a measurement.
{"formula": "Cu3MgFe2O8", "space_group": "R-3m", "property": "relaxed structure and formation energy", "method": {"name": "r²SCAN", "program": "dft", "known_error": "On oxides and halides in our tests, it missed measured formation enthalpies by 0.07 eV per atom and volumes by 1% on average. Its competing phases and elements may have used any of our builds. Put on one zero, their energies agreed within 0.13 meV per atom in nine of ten, but about one magnetic run in fifty ended in another state."}, "notes": ["A learned potential took the relaxation's first steps, and DFT finished it. No distortion of lower symmetry was looked for, except any that an order of spins or orbitals brings, so the crystal may be unstable against one.", "The hull is built from a list of measured and predicted phases of these elements, in the same method. Most of those were relaxed by a learned potential and then loosely by DFT, which in a few left the potential's cell as it was.", "In our tests the cohesive energies of 22 transition metals missed by 0.4 eV per atom on average, and a compound carries its elements' errors in proportion.", "The states at the Fermi level are averaged over about 0.1 eV.", "A label such as O1 counts that element's sites, in the structure's order.", "Our list of phases has no other structure of this formula, so none was compared.", "r²SCAN binds monovalent Cu in oxides too weakly against divalent Cu and the metal, by about 0.1 eV for each Cu atom in our test against measurement. So it makes Cu₂O unstable against CuO and Cu, though the real one is stable.", "Without a U, r²SCAN can turn an insulating oxide or halide with moments into a metal.", "r²SCAN can give a metal moments that are too large, or that the real one lacks, and can choose the wrong order."], "structure": {"cell": {"a": 5.845, "c": 14.303}, "sites": [["Cu", "9d", 0.5, 0, 0.5], ["Mg", "3a", 0, 0, 0], ["Fe", "6c", 0, 0, 0.379], ["O", "6c", 0, 0, 0.2492], ["O", "18h", 0.1592, 0.8408, 0.0887]], "relaxed_in": "r²SCAN", "before_relaxation": {"source": "a calculated one, made by putting other elements into a structure from the Materials Project or the Crystallography Open Database and relaxing it with the learned potential PET-OMat", "space_group": "R-3m", "cell": {"a": 5.952, "c": 14.519}, "sites": [["Cu", "9d", 0.5, 0, 0.5], ["Mg", "3a", 0, 0, 0], ["Fe", "6c", 0, 0, 0.3791], ["O", "6c", 0, 0, 0.2458], ["O", "18h", 0.1579, 0.8421, 0.0881]]}}, "values": {"formation_energy_eV_per_atom": -1.37, "energy_above_hull_meV_per_atom": 4, "cohesive_energy_eV_per_atom": 4.62, "band_gap_eV": 0.0, "states_at_fermi_level_per_eV_per_atom": 0.3, "unenhanced_sommerfeld_coefficient_mJ_per_K2_per_mol_of_atoms": 0.71, "density_g_per_cm3": 5.35, "volume_Å3_per_atom": 10.08, "magnetic_order": "ferrimagnetic", "kind_of_order_is_decided_in_this_method": true, "net_moment_μB_per_formula_unit": 5.0, "dimensions_of_bonding": 3, "is_polar": false, "nearest_neighbours_Å": {"Fe–O": 1.86, "Cu–O": 1.99, "Mg–O": 2.05}, "neighbours": {"Cu": "6 O (4 at 1.99 and 2 at 2.06 Å) [CuO₆ octahedron]", "Mg": "6 O at 2.05 Å [MgO₆ octahedron, angles 86 to 94°]", "Fe": "4 O (1 at 1.86 and 3 at 1.87 Å) [FeO₄ tetrahedron]", "O1": "1 Fe at 1.86 Å and 3 Cu at 2.06 Å", "O2": "1 Fe at 1.87 Å, 2 Cu at 1.99 Å and 1 Mg at 2.05 Å"}, "shortest_distances_of_other_pairs_Å": {"Cu–Mg": 2.92, "Cu–Cu": 2.92, "Cu–Fe": 3.4, "Mg–Fe": 3.44, "Fe–Fe": 3.46}, "lowest_mixture_of_other_formulas": [{"formula": "Cu3O4", "space_group": "P2_1/c", "share_of_atoms": 0.5, "formation_energy_eV_per_atom": -0.668, "structure_is_by_analogy": true}, {"formula": "MgFe2O4", "space_group": "P4_122", "share_of_atoms": 0.5, "formation_energy_eV_per_atom": -2.08, "structure_is_from": "the Materials Project"}], "energy_above_that_mixture_meV_per_atom": 4}, "notes_on_the_results": {"notes": ["Through its 6 O, Cu shares edges with 4 Cu and 2 Mg, and corners with 6 Fe. Through its 6 O, Mg shares edges with 6 Cu, and corners with 6 Fe. Through its 4 O, Fe shares corners with 9 Cu and 3 Mg.", "The formation energy is relative to fcc Cu, hcp Mg, ferromagnetic bcc Fe and O₂ molecules."]}, "run_times": {"relaxation_and_ground_state": ["The learned potential PET-OMat, first guess at the structure, which DFT may not use (14 atoms): 6 s on 4 vCPUs (AMD EPYC).", "r²SCAN single point, 2 runs (14 atoms, spin-polarised): 6 s (4×4×4 k-mesh) and 13 s (5×5×5 k-mesh, light settings) on 4 vCPUs (Intel Xeon).", "r²SCAN single point (14 atoms, 676 k-points, spin-polarised): 12 s on 16 vCPUs (Intel Xeon).", "r²SCAN relaxation, 2 runs (14 atoms, 7×7×7 k-mesh): 24 s (8 steps) and 25 s (spin-polarised, 5 steps) on 4 vCPUs.", "r²SCAN single point, 11 runs (14 atoms, light settings): from 12 s (6×6×6 k-mesh) to 60 s (5×5×5 k-mesh, spin-polarised) on 4 vCPUs (Intel Xeon), summing to 5.4 min.", "r²SCAN single point, 8 runs (spin-polarised): from 11 s (14 atoms, 6×6×6 k-mesh, light settings) to 28 s (28 atoms, 108 k-points, light settings) on 16 vCPUs (Intel Xeon), summing to 2.5 min.", "r²SCAN relaxation (14 atoms, 7×7×7 k-mesh, spin-polarised, 6 steps): 22 s on 16 vCPUs (Intel Xeon).", "r²SCAN single point with band energies, 2 runs (14 atoms, 9×9×9 k-mesh, spin-polarised): 20 s (bands at 14 k-points) and 35 s (bands at 162 k-points) on 16 vCPUs (Intel Xeon).", "Together these used 90 vCPU-minutes."]}}